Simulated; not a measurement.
{"fragment": "Cl", "formula": "Cl", "face": "Rh(100)", "about": "Part of a network of reactions for the thermal atomic layer deposition of Rh on itself. The slab was cut from the crystal at rev-vdW-DF2's lattice (a = 3.811 Å), and is 7.6 Å thick, with its lowest 60% of atoms held. In rev-vdW-DF2 its surface energy is 14% above that of the lowest face that was tried, (111). In rev-vdW-DF2's tests of this slab with Cl, CO and an adatom, a finer k-mesh than the energies' moved an energy of adsorption by up to 0.01 eV (0.6%), a wider cell (where the site was the same) by 0.007 eV (0.4%), and more held layers by 0.02 eV (1.1%), where the percentages are of those energies' mean size.", "method": "Plane-wave PAW DFT. rev-vdW-DF2 made the structures and vibrations, from starts that learned potentials proposed, and r²SCAN+rVV10, optB88-vdW and RPBE are single points on those structures. optB88-vdW is close kin to rev-vdW-DF2, so their agreement shows little, and RPBE has no dispersion, so it binds large fragments too weakly. A star marks what is adsorbed. Each fragment is alone in its cell on a clean face, where a film that grows is crowded and rough. Energies are electronic, with no zero-point energy unless they say so. The slab is Rh80, with its lowest 48 atoms held, in a cell of 1.16 nm² by 22.5 Å, with a dipole correction. Its k-mesh is 2×2 shifted for structures and 3×3 for energies, which are extrapolated from a Gaussian smearing of 0.2 eV. Each energy had a search for lower electronic states. rev-vdW-DF2's also tested for a magnet, and the other methods have spin only where it found one. Free molecules and solids were relaxed in rev-vdW-DF2 too, in cells and meshes of their own, and each method has one cutoff for them and the slab. Atoms count as bonded within 1.22 times the sum of their covalent radii plus 0.1 Å, and hollows of different stacking aren't told apart. Wavenumbers are with the slab held still, so by the reduced mass the stretch of a bond to one of its atoms is too low, by up to about half where that atom is much the lighter.", "search": "The learned potential PET-MAD relaxed 32 starts, which were made by docking it at random sites. Another learned potential relaxed 48 more starts. DFT relaxed 3 of the proposed structures.", "known_errors": ["Against 9 binding energies of H, O and small molecules on Ru, Rh and Ir, derived from measurements, the mean absolute error was 0.33 eV (29% of the mean size) in rev-vdW-DF2, 0.49 (43%) in r²SCAN+rVV10, 0.33 (29%) in optB88-vdW and 0.29 (25%) in RPBE. In rev-vdW-DF2, all of them were too strong. RPBE's error is mostly that of NH₃ and two alkanes, which it binds too weakly or not at all. In rev-vdW-DF2, 7 differences between them of over 0.2 eV (0.61 on average) were 25% off, and 100% had the right sign. So rev-vdW-DF2 missed our pass mark (0.2 eV and 25%, with differences under 50% off and 85% right in sign). Trends between faces are barely tested. No measured case had a halogen, a precursor or a large ligand, or was on Mo or a compound.", "A random 75 early fragments were searched again, about three times as hard and from another seed. In rev-vdW-DF2 that found a state over 0.1 eV lower (3% of a mean formation energy) in 6 of them, by at most 0.8 eV. The larger ones among them had had about 50 to 65 starts on PET-MAD, where later ones have 112."], "adsorption_energy_eV": {"reaction": "Cl(g) → Cl*", "unpaired_electrons_in_the_gas": 1, "rev-vdW-DF2": -3.83, "r²SCAN+rVV10": -4.08, "optB88-vdW": -3.75, "RPBE": -3.16, "range": "0.92 eV, 25% of their mean size (0.33 eV without RPBE)", "signs": "agree"}, "formation_energy_eV": {"reaction": "HCl(g) → Cl* + 0.5 H2(g)", "rev-vdW-DF2": -1.56, "r²SCAN+rVV10": -1.81, "optB88-vdW": -1.55, "RPBE": -0.96, "range": "0.85 eV, 58% of their mean size (0.26 eV without RPBE)", "signs": "agree"}, "desorption": {"about": "Whole, by detailed balance with an ideal gas, assuming that every collision sticks with no barrier, on 15 sites a nm². It may react sooner. The adsorbate's atoms vibrate harmonically on a rigid slab, with imaginary modes and those under 50 cm⁻¹ raised to that, which understates the entropy of what is loosely bound.", "°C": [200, 300, 400], "rev-vdW-DF2_zero_point_change_on_adsorbing_eV": 0.03, "free_energy_of_adsorption_at_10_Pa_eV": {"rev-vdW-DF2": [-2.84, -2.63, -2.43], "r²SCAN+rVV10": [-3.08, -2.87, -2.67], "optB88-vdW": [-2.75, -2.55, -2.34], "RPBE": [-2.16, -1.96, -1.75]}, "log10_rate_constant_per_s": {"rev-vdW-DF2": [-26.1, -19.0, -14.1], "r²SCAN+rVV10": [-28.7, -21.2, -15.9], "optB88-vdW": [-25.2, -18.3, -13.5], "RPBE": [-18.9, -13.1, -9.1], "range": [9.8, 8.1, 6.8], "range_without_RPBE": [3.5, 2.9, 2.4]}}, "in_rev-vdW-DF2": {"bonded": "Cl to 4 Rh", "bonds_to_the_slab_Å": {"Cl1–Rh(s)": [2.51, 2.51, 2.52, 2.52]}, "bader_charge_e": -0.39, "work_function_eV": {"clean": 5.37, "with_it": 5.31}, "d_band_centre_of_the_bonded_atoms_when_clean_eV": -1.69, "largest_move_of_a_slab_atom_Å": 0.06, "wavenumbers_cm-1": "116 117 198", "poses_and_their_eV_above_it_on_the_structures_mesh": [["Cl to 4 Rh", 0.0], ["Cl to 2 Rh", 0.21]], "structure_Å": "Cl1 0.00 0.00 1.61; Rh(s) 1.38 1.38 0.03; Rh(s) 1.38 -1.38 0.03; Rh(s) -1.38 1.38 0.03; Rh(s) -1.38 -1.38 0.03"}, "run_times": ["a search for a fragment's poses with the learned potential PET-MAD (81 atoms): 89 s on 16 vCPUs (Intel Xeon).", "relaxations with a learned potential, and not DFT (81 atoms): 4 s on one shared H100.", "rev-vdW-DF2 relaxation of a slab, 4 runs (80 to 81 atoms): 56 to 159 s each on 16 vCPUs (AMD EPYC, Intel Xeon).", "rev-vdW-DF2 single point on a slab, with a search for lower electronic states, 3 runs (80 to 81 atoms): 26 to 531 s each on 16 vCPUs (AMD EPYC).", "r²SCAN+rVV10 single point on a slab, with a search for lower electronic states, 2 runs (80 to 81 atoms): 202 to 309 s each on 16 vCPUs (Intel Xeon).", "optB88-vdW single point on a slab, with a search for lower electronic states, 2 runs (80 to 81 atoms): 98 to 105 s each on 16 vCPUs (AMD EPYC, Intel Xeon).", "RPBE single point on a slab, with a search for lower electronic states, 2 runs (80 to 81 atoms): 41 to 50 s each on 16 vCPUs (AMD EPYC, Intel Xeon).", "rev-vdW-DF2 force constants of an adsorbate by finite differences in the DFT code (81 atoms): 120 s on 16 vCPUs (AMD EPYC)."]}